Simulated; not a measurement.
{"formula": "Li2Ce2Ge3", "space_group": "Cmcm", "property": "orbital make-up of the electronic states", "method": {"name": "r²SCAN, with Löwdin's projections of the states", "program": "our DFT code", "known_error": "In our tests on 61 crystals, our DFT code and VASP agreed within 0.05 eV on a centre and 1 point on a share nine times in ten, but another choice of orbitals often changes a share by 10 to 60% of itself, and typically moves a centre by 0.1 eV, or by 0.3 for an early metal's d and 0.7 for a metal's p."}, "notes": ["Our DFT code projects the states on free atoms' orbitals, made orthogonal by Löwdin's method, and our own script averages over energy, so counts and shares are approximate.", "A shell's centre is the mean energy of the middle 80% of its filled states, over all its element's atoms, and its marks are the means around their 10% and 90% points. Its count includes its share of the bonds, so a formally empty shell has one too.", "Energies are from the Fermi level, and states are counted down to −12 eV, or −17 for Ce 5d, Ge 4s and Ge 4p. A shell may have gaps between its marks, so its centre is a mean and needn't be a level. Weight in a distant band can pull a mark far out, and the centre too.", "Densities of states are of both spins, and are converged to about 5%, except beside narrow peaks and in dips. Those at the Fermi level are averaged over about 0.1 eV, so beside a steep edge they take in its tail.", "The rest of the states lies in shells that aren't named, such as most elements' outer s, or in no orbital, as between the atoms. Most metals' empty p shells aren't projected on, so their neighbours' counts and shares take in part of that weight.", "The d shell of Ce is wide enough to take in part of the neighbours' states, so its weight in the filled states and at the Fermi level can be too high.", "These states are calculated without spin–orbit coupling, which would split Ce 4f.", "The remaining notes are on the crystal's structure and ground state.", "r²SCAN leaves the 4f electron of trivalent Ce at the Fermi level, which can make an insulator a metal. A partly filled 4f shell has several states in r²SCAN, and a calculation can end in one that is up to 0.1 eV per atom above the lowest.", "r²SCAN can give a metal moments that are too large, or that the real one lacks, and can choose the wrong order."], "caution": "The crystal's structure or ground state is in some doubt; see the notes after the results.", "structure": {"cell": {"a": 4.498, "b": 18.804, "c": 6.949}, "sites": [["Li", "8f", 0, 0.1903, 0.0614], ["Ce", "4c", 0, 0.3413, 0.25], ["Ce", "4c", 0, 0.5521, 0.25], ["Ge", "4c", 0, 0.7202, 0.25], ["Ge", "8f", 0, 0.0612, 0.5689]], "relaxed_in": "r²SCAN", "starting_structure": "a measured one from the Crystallography Open Database"}, "values": {"filled_shells": {"Ce 5d": {"electrons_per_atom": 2.2, "centre_eV": -2.18, "lower_mark_eV": -7.2, "upper_mark_eV": -0.6}, "Ce 4f": {"electrons_per_atom": 1.2, "centre_eV": -0.32, "lower_mark_eV": -1.3, "upper_mark_eV": -0.1}, "Ge 4s": {"electrons_per_atom": 1.4, "centre_eV": -8.27, "lower_mark_eV": -10.6, "upper_mark_eV": -5.4}, "Ge 4p": {"electrons_per_atom": 3.1, "centre_eV": -2.15, "lower_mark_eV": -4.9, "upper_mark_eV": -0.9}}, "states_at_the_fermi_level_per_eV_per_atom": 0.32, "mean_states_per_eV_per_atom_in_ranges_from_the_fermi_level": {"−1.5 to 0 eV": 0.72, "−0.3 to 0 eV": 0.89, "0 to 0.3 eV": 0.32, "0 to 1.5 eV": 1.37}, "shares_at_the_fermi_level_percent": {"Ce 4f": 49, "Ce 5d": 24, "Ge 4p": 23, "Ge 4s": 1, "the rest": 3}, "states_at_the_fermi_level_per_eV_per_atom_of_its_element": {"Ce 5d": 0.27, "Ce 4f": 0.55, "Ge 4s": 0.007, "Ge 4p": 0.17}}, "ground_state": {"method": "r²SCAN", "program": "our DFT code", "energy_above_hull_meV_per_atom": 0, "magnetic_order": "antiferromagnetic", "kind_of_order_is_decided_in_this_method": false}, "notes_on_the_results": {"notes": ["Within 1.5 eV of the Fermi level the density of states, per eV and atom and averaged over about 0.1 eV, is highest (4.62) at the upper end of that range. Within 1.5 eV of the Fermi level it is lowest (0.29) at −0.65 eV.", "The remaining notes are on the crystal's structure and ground state.", "The magnetic order is undecided, since the states that were compared may fill their orbitals differently.", "In its magnetic order, a distortion shifts atoms by up to 0.02 Å, which is averaged out in the structure that is given."]}, "run_times": {"this_property": ["Our DFT code, r²SCAN single point with density of states, with its SCF unconverged (28 atoms, 100 k-points, 567-point k-mesh for the density of states, spin-polarised): 5.5 min on 16 vCPUs (AMD EPYC).", "Our DFT code, r²SCAN single point with density of states (28 atoms, 100 k-points, 567-point k-mesh for the density of states, spin-polarised): 44 min on 32 vCPUs (AMD EPYC).", "Together these used 25 vCPU-hours."]}}